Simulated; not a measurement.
{"title": "Selective deposition: binding and first reactions of RuO₄ [ruthenium tetroxide] on θ-TaN(0001), with a full layer of NH in the places of the next N", "notation": "A star marks what is bound to the surface. ·H marks a molecule or ligand that has taken up a hydrogen.", "series": [{"series": "Selective deposition: RuO₄ [ruthenium tetroxide] on each surface", "what_changes": "the surface"}, {"series": "Selective deposition: each precursor on θ-TaN(0001), with a full layer of NH in the places of the next N", "what_changes": "the precursor"}], "method": {"slab": "The slab was cut from the bulk crystal, with 7 atomic layers, and Ta outermost on both sides. The lowest 3 are held at the bulk's places. For this record DFT relaxed all but the 36 held atoms of the slab's 108 (Ta₄₈N₄₈H₁₂), in a periodic cell of 10.15 by 10.15 Å at 120° (0.89 nm²) that is 27.5 Å high.", "dft": "Plane-wave PAW DFT, with a cutoff of 540 eV (around which the plane waves fade out), a 3×3 mesh of k-points shifted from Γ by 0.5 and 0.5 of a step, Gaussian smearing of 0.2 eV and a dipole correction. Each gas is one molecule in a box, at the same cutoff. Structures were converged on r²SCAN+rVV10's own forces, to 0.03 eV/Å unless a doubt says otherwise, by our optimiser, in which a learned potential only chooses the next point. Each energy is then a single point with a search for lower electronic states, magnetic ones included. The values in optB88-vdW, rev-vdW-DF2 and RPBE are such single points on r²SCAN+rVV10's structures, and not those methods' own minima or saddles. RPBE has no dispersion term, so can put a state that dispersion binds, as it does a large adsorbed molecule, far too high.", "search_for_poses": "Poses of the whole molecule were proposed by the learned potential PET-MAD-S 1.6.0 and another learned potential, from 208 starts and by brief heating. DFT relaxed 4 of the lowest. The bound state is the lowest that stayed whole, of those and of the reactions' own starts, and a lower one may exist.", "search_for_reactions": "The sorts of reaction were chosen by rule, from the molecule's groups and the face's sites. Each was searched with the potential PET-MAD (PET-MAD-S 1.6, learned from r²SCAN without spin), with D3(BJ) added, from many docked starts at a few sites of each kind and from the lowest poses, by climbing from half-made bonds and by driving them. DFT followed the likeliest paths of the likeliest sorts, going by their tops and by how firmly their products are held. A product is its own path's, and a lower one may lie at another site. A saddle has a negative curvature in DFT, and was followed down on both sides. No barrier was searched for between the gas, the bound state and a path's own start. A lower path, or another reaction altogether, may exist.", "warnings": "The optimiser's points go through the program's interface for dynamics, which can warn of a trajectory's energy whenever the search jumps to an unrelated structure. A real change of electronic state at a given structure shows against its single point, and is then listed as a doubt.", "states": "All of these are r²SCAN+rVV10's, unless a key names another method. An atom's number is its place in the cell, and a bonded neighbour is any atom within about 1.3 times the sum of the covalent radii, which at a saddle can be a mere contact. Energies count from the surface before the step, with any arriving gas far away. An imaginary wavenumber is from DFT's curvature along a direction that the optimiser's model gave, so its size is a lower limit. Atoms' moments are Hirshfeld's. Where a molecule has no bound empty level, its LUMO is a state of its box. A d band's centre is taken from 10 eV below the Fermi level to 5 eV above. The dipole is the whole cell's, and is positive where its positive end is on top. Lists of vibrations hold the other atoms still, and so can give a smaller imaginary one. Positions are those of the molecule and the atoms that hold it, with the vacuum along +z."}, "known_errors": ["This method's transition states missed our check against measurements: r²SCAN+rVV10 put 18 of 19, mostly of small molecules on silicon and metals, lower against the gas than experiments do, and was off by 0.38 eV on average (76% of their mean size, or 3.7 decades in a rate at 250 °C), and rev-vdW-DF2 by 0.30 eV (59%). A second check judged r²SCAN+rVV10's mean errors by pass marks that we fixed beforehand. Its measurements are mostly of small molecules, and its desorptions mostly of weakly bound ones, near 200 K. The 55 free-energy barriers to desorption from metals were 22% off, mostly too high, which passes, but is no better than guessing one value for all (rev-vdW-DF2 was 30% off, mostly too low, and misses). Without Au and Ag r²SCAN+rVV10's error is 32%, which would miss. The 31 on bare oxides and graphite were 18% off, which passes (rev-vdW-DF2 was 29% off, and misses). The 20 prefactors of desorption were 1.5 decades off, mostly too high, which only just passes, but is no better than guessing one value for all. The 16 free-energy barriers to a first reaction on metals were 26% off, mostly too low, which misses (rev-vdW-DF2 was 26% off, mostly too low, and misses). The 14 free-energy barriers to a layer's decomposition on metals were 51% off, mostly too high, which misses, and is no better than guessing one value for all (rev-vdW-DF2 was 50% off, and misses). The worst was four times too high, in a perfect layer that left its fragments no free site, and 3 more layers gave no value. The 10 chances that a precursor reacts at a collision were 4.2 decades off, too high in 8, which misses, and is no better than guessing one value for all (rev-vdW-DF2 was 4.0 decades off, too high in 8, and misses). About half of those references are our estimates from the dose that saturates a face, whereas the calculation is for its best site. The 12 chances that H₂ or CH₄ reacts at a collision with a metal were 1.6 decades off, too high in 12, which passes (rev-vdW-DF2 was 1.0 decades off, too high in 10, and passes). The 43 full layers' densities were 27% off, which misses. On metals the outcome was right for 42 of 43 molecules that react on heating, and 18 of 27 that leave whole, which misses. Another 5 of its slowest cases hadn't ended. No rate was checked for a precursor of Mo, Ru or Hf, on a native oxide, or for any precursor on a layer.", "In r²SCAN+rVV10, 39 bound states moved by 0.02 eV on average (1% of the binding), and by 0.2 eV at most. The tops of 34 fastest reactions moved by 0.11 eV (11% of the barrier): four were lower by 0.1 to 0.5 eV, and three were higher, the worst by 0.8 and 1.2 eV. Once a slower reaction's top fell by 0.5 eV, which made it the fastest. Both searches share their potentials and their rules for sites, so they can miss the same path.", "Outside the rates, energies are electronic ones, extrapolated to no smearing, with no zero-point, thermal or entropy terms and no spin–orbit coupling. They hold for this slab and coverage, and the slab's size wasn't varied for this case.", "The face is one ideal slab, without steps, defects or impurities other than any that its description names, and it carries one such molecule in each cell.", "These are calculated steps on ideal slabs, and no forecast of whether or where a film grows, even where the methods agree. A rule that we built on such steps called 22 of 50 published cases of selective deposition rightly (44%), where always saying “no selectivity” gets 25."], "doubts": ["Some of these results are doubtful; see the notes after them."], "binding": {"value": {"quantity": "adsorption energy, which is negative where it binds. With its sign turned it's the barrier to desorption, if none lies in the way of adsorption", "eV": {"r²SCAN+rVV10": -3.22, "optB88-vdW": -2.73, "rev-vdW-DF2": -2.28, "RPBE": -1.84}, "agreement": "The slab's 3 methods with dispersion agree on the sign, and span 0.94 eV, or 29% of r²SCAN+rVV10's value. RPBE, without dispersion, has the same sign as r²SCAN+rVV10."}, "relaxed_poses_above_the_lowest_in_r²SCAN+rVV10_eV": "0.00, 0.00, 0.23 (it reacted), 0.23 (it reacted). These are the relaxations' own energies, before any search for a lower magnetic state.", "held_by": "2 bonds between its O and the face's Ta and 1 hydrogen bond between its O and the face's H", "shortest_distances_Å": {"its O to the face's Ta": 1.92, "its O to the face's H": 1.91}, "its_most_stretched_bond": "Ru–O, by 16%", "states": {"the surface alone": {"bonded_neighbours_Å": {"Ta73": "N107 2.09, N103 2.09, N85 2.09, N72 2.24, N61 2.24, N70 2.24"}, "bader_charges_e": {"Ta73": 1.88}, "moments_muB": {"cell": 0.28, "Ta73": 0.14}, "work_function_eV": 2.92, "d_band_centres_from_the_fermi_level_eV": {"Ta73": -0.7}, "cell's_moment_by_method_muB": {"r²SCAN+rVV10": 0.3, "rev-vdW-DF2": 0.0, "optB88-vdW": 0.0, "RPBE": 0.0}, "dipole_e_Å": 1.13}, "the free molecule": {"bonded_neighbours_Å": {"Ru109": "O113 1.68, O110 1.68, O112 1.68, O111 1.68", "O110": "Ru109 1.68", "O111": "Ru109 1.68"}, "bader_charges_e": {"Ru109": 2.42, "O110": -0.61, "O111": -0.61}, "homo_lumo_gap_eV": {"r²SCAN+rVV10": 3.5}}, "the bound molecule": {"bonded_neighbours_Å": {"Ta73": "O111 1.92, O110 1.92, N85 1.95, N107 2.06, N103 2.06", "Ru109": "O112 1.67, O113 1.75, O110 1.95, O111 1.95", "O110": "Ta73 1.92, Ru109 1.95", "O111": "Ta73 1.92, Ru109 1.95"}, "bader_charges_e": {"Ta73": 2.73, "Ru109": 1.87, "O110": -1.05, "O111": -1.05, "sum over the atoms from the gas": -1.78}, "moments_muB": {"cell": -0.82, "Ta73": 0.0, "Ru109": -0.48, "O110": 0.0, "O111": 0.0}, "work_function_eV": 5.31, "dipole_e_Å": -0.04}}, "vibrations": {"method": "r²SCAN+rVV10, harmonic, with imaginary wavenumbers written as negative", "moving_atoms": "HO4Ru", "zero_point_energy_less_the_reactants_eV": -0.01, "wavenumbers_per_cm": [2994, 994, 959, 794, 789, 664, 563, 560, 534, 321, 279, 187, 170, 157, 134, 74, 41, 30]}, "positions_Å": "Ta73 -2.46 4.53 16.87; N85 -1.58 6.05 16.02; N103 -4.33 4.35 16.03; N107 -1.68 2.82 16.03; Ru109 -1.78 5.70 19.48; O110 -1.26 4.20 18.34; O111 -3.34 5.40 18.35; O112 -1.86 5.51 21.14; O113 -1.01 7.05 18.68"}, "notes_on_the_binding": ["In optB88-vdW the atoms' moments differ much from r²SCAN+rVV10's in the surface alone.", "In rev-vdW-DF2 the atoms' moments differ much from r²SCAN+rVV10's in the surface alone.", "In RPBE the atoms' moments differ much from r²SCAN+rVV10's in the surface alone."], "reactions": [{"sort": "transfer of the hydrogen of the face's N–H to its oxo ligand", "equation": "N–H* + RuO₄ → N* and (RuO₄·H)*", "reacting_bonds": {"where_the_path's_search_began": "at an NH bonded to three Ta, with that group's own hydrogen", "bonds_to_form": ["H86–O113"], "bonds_to_break": ["N85–H86"]}, "outcome": "One saddle was found on the path.", "values": [{"quantity": "barrier, from the bound molecule to the highest saddle", "eV": {"r²SCAN+rVV10": 0.1, "optB88-vdW": 0.17, "rev-vdW-DF2": 0.15, "RPBE": 0.28}, "agreement": "The slab's 3 methods with dispersion span 0.07 eV, about a value near zero."}, {"quantity": "energy of the highest saddle, from the reactants apart", "eV": {"r²SCAN+rVV10": -3.13, "optB88-vdW": -2.56, "rev-vdW-DF2": -2.13, "RPBE": -1.57}, "agreement": "The slab's 3 methods with dispersion agree on the sign, and span 1.00 eV, or 32% of r²SCAN+rVV10's value. RPBE, without dispersion, has the same sign as r²SCAN+rVV10."}, {"quantity": "reaction energy with all the products on the surface, from the reactants apart", "eV": {"r²SCAN+rVV10": -3.85, "optB88-vdW": -3.35, "rev-vdW-DF2": -2.88, "RPBE": -2.66}, "agreement": "The slab's 3 methods with dispersion agree on the sign, and span 0.97 eV, or 25% of r²SCAN+rVV10's value. RPBE, without dispersion, has the same sign as r²SCAN+rVV10."}], "notes": ["In the potential, 2 of the 39 paths that were found reached the product with no saddle.", "In optB88-vdW the atoms' moments differ much from r²SCAN+rVV10's in the surface before the step.", "In rev-vdW-DF2 the atoms' moments differ much from r²SCAN+rVV10's in the surface before the step.", "In RPBE the atoms' moments differ much from r²SCAN+rVV10's in the surface before the step."], "states": [{"state": "the path's start", "is": "a minimum", "energy_eV": -3.22, "lengths_Å": {"H86–O113": 1.91, "N85–H86": 1.04}, "bonded_neighbours_Å": {"N85": "H86 1.04, Ta73 1.95, Ta74 2.12, Ta77 2.12", "H86": "N85 1.04", "O113": "Ru109 1.75"}, "bader_charges_e": {"N85": -1.53, "H86": 0.46, "O113": -0.85, "sum over the atoms from the gas": -1.78}, "moments_muB": {"cell": -0.82, "N85": 0.0, "H86": 0.0, "O113": -0.24}, "work_function_eV": 5.31, "dipole_e_Å": -0.04, "other_bonds_since_the_reactants": "Ta73–O110 and Ta73–O111 formed, and N61–Ta73, N70–Ta73 and N72–Ta73 parted"}, {"state": "the saddle", "is": "a saddle", "energy_eV": -3.13, "lengths_Å": {"H86–O113": 1.32, "N85–H86": 1.22}, "angles_deg": {"N85–H86–O113": 171}, "imaginary_wavenumber_per_cm": 1005, "bonded_neighbours_Å": {"N85": "H86 1.22, Ta73 1.92, Ta74 2.10, Ta77 2.10", "H86": "N85 1.22", "O113": "Ru109 1.82"}, "bader_charges_e": {"N85": -1.57, "H86": 0.54, "O113": -0.95, "sum over the atoms from the gas": -1.89}, "moments_muB": {"cell": 1.03, "N85": 0.0, "H86": 0.0, "O113": 0.22}, "work_function_eV": 5.03, "dipole_e_Å": 0.1, "other_bonds_since_the_reactants": "Ta73–O110 and Ta73–O111 formed, and N61–Ta73, N70–Ta73 and N72–Ta73 parted"}, {"state": "the path's end", "is": "a minimum", "energy_eV": -3.85, "lengths_Å": {"H86–O113": 0.97, "N85–H86": 3.91}, "bonded_neighbours_Å": {"N85": "Ta73 1.85, Ta77 2.04, Ta74 2.05", "H86": "O113 0.97", "O113": "H86 0.97, Ru109 1.88"}, "bader_charges_e": {"N85": -1.51, "H86": 0.55, "O113": -1.0, "sum over the atoms from the gas": -1.98}, "moments_muB": {"cell": 0.9, "N85": 0.0, "H86": 0.0, "O113": 0.02}, "work_function_eV": 4.78, "dipole_e_Å": 0.22, "other_bonds_since_the_reactants": "Ta73–O110 and Ta73–O111 formed, and N61–Ta73, N70–Ta73 and N72–Ta73 parted"}], "vibrations_at_its_top": {"method": "r²SCAN+rVV10, harmonic, with imaginary wavenumbers written as negative", "moving_atoms": "HNO4Ru", "zero_point_energy_less_the_reactants_eV": -0.12, "wavenumbers_per_cm": [1370, 1098, 981, 841, 782, 680, 633, 604, 561, 515, 497, 366, 322, 201, 196, 176, 173, 99, 63, 34, -1005]}, "positions_Å": {"the saddle": "Ta73 -2.46 4.53 16.84; Ta74 -2.47 7.35 14.61; Ta77 -0.01 5.93 14.61; N85 -1.60 6.02 15.99; H86 -1.27 6.59 17.01; Ru109 -1.71 5.84 19.35; O110 -1.23 4.26 18.32; O111 -3.31 5.46 18.32; O112 -1.67 5.90 21.01; O113 -1.00 7.07 18.21", "the path's end": "Ta73 -2.45 4.55 16.86; Ta74 -2.48 7.32 14.61; Ta77 -0.03 5.91 14.61; N85 -1.68 5.87 15.81; H86 0.04 5.84 19.33; Ru109 -2.20 5.24 19.76; O110 -1.31 4.19 18.40; O111 -3.42 5.46 18.35; O112 -2.62 4.54 21.21; O113 -0.68 6.36 19.74"}}], "other_sorts_that_were_searched": [{"sort": "addition of the face's N–H to its oxo ligand", "equation": "N–H* + RuO₄ → N–RuO₃(OH)*", "outcome": "The potential ranked it behind those above, so DFT didn't follow it."}], "rates": {"about": "Rates are by transition-state theory, from each named method's energies on r²SCAN+rVV10's structures, with a value for each temperature. The spread is the range of the methods' logarithms. rev-vdW-DF2 and optB88-vdW are close kin, so their agreement shows little. Gases are ideal, with their translation, rigid rotation, symmetry number and spin. Calculated vibrations are r²SCAN+rVV10's harmonic ones, of the whole molecule and of the surface's light atoms that it engages. A small imaginary one counts as real, and any under 50 cm⁻¹ is raised to that. Every site is taken to cover 0.2 nm², to match the calculated one, to ignore its neighbours and to trap each molecule that strikes it while it's empty. Desorption follows from that by detailed balance. “At once” marks a constant over kT/h, about 10¹³ s⁻¹, where this theory fails and no spread is given. A reaction's rate is how fast an unreacted site is converted for good, if that were its only reaction. A product can fall back until its by-product leaves, or until a further step uses it up, which is assumed to take a second. Only the time that a site spends unreacted is counted, so a rate can exceed that step's. The rate includes the wait for a molecule, so it can't exceed the collisions, and methods that all reach that limit may still differ on the barrier. Tunnelling, other conformers and a weakly bound molecule's free gliding are left out, so the spread isn't the whole error. These are single steps on an ideal face, and not rates of growth.", "celsius": [150, 250, 350, 450], "gas_pressure_Pa": 10, "log10_collisions_with_a_site_per_second": [4.3, 4.3, 4.2, 4.2], "the_whole_molecule": {"vibrations": "calculated", "entropy_of_adsorption_J_per_mol_K_at_250_C_and_1_bar": -157, "desorption": {"log10_prefactor_per_second_at_250_C": 16.2, "arrhenius_activation_energy_eV_at_250_C": {"r²SCAN+rVV10": 3.15, "rev-vdW-DF2": 2.2, "optB88-vdW": 2.65}, "log10_rate_constant_per_second": {"r²SCAN+rVV10": [-21.3, -14.1, -9.2, -5.8], "rev-vdW-DF2": [-10.1, -5.0, -1.6, 0.8], "optB88-vdW": [-15.4, -9.3, -5.2, -2.3], "spread": [11.2, 9.1, 7.6, 6.6]}}, "log10_share_of_sites_taken_if_it_did_not_react": {"r²SCAN+rVV10": [0.0, 0.0, 0.0, 0.0], "rev-vdW-DF2": [0.0, 0.0, 0.0, 0.0], "optB88-vdW": [0.0, 0.0, 0.0, 0.0], "spread": [0.0, 0.0, 0.0, 0.0]}}, "reactions": [{"equation": "N–H* + RuO₄ → N* and (RuO₄·H)*", "vibrations": "calculated", "over_its_transition_state_from_the_bound_molecule": {"log10_prefactor_per_second_at_250_C": 12.5, "arrhenius_activation_energy_eV_at_250_C": {"rev-vdW-DF2": 0.05, "optB88-vdW": 0.07}, "log10_rate_constant_per_second": {"r²SCAN+rVV10": [12.5, 12.5, 12.5, 12.5], "rev-vdW-DF2": [11.9, 12.1, 12.1, 12.2], "optB88-vdW": [11.7, 11.8, 11.9, 12.0], "spread": [0.8, 0.7, 0.6, 0.5]}}, "log10_reverse_rate_constant_per_second": {"r²SCAN+rVV10": [5.0, 6.3, 7.3, 7.9], "rev-vdW-DF2": [4.7, 6.1, 7.1, 7.7], "optB88-vdW": [4.1, 5.7, 6.7, 7.4], "spread": [0.9, 0.6, 0.6, 0.5]}, "log10_chance_that_a_colliding_molecule_reacts_before_it_leaves": {"r²SCAN+rVV10": [0.0, 0.0, 0.0, 0.0], "rev-vdW-DF2": [0.0, 0.0, 0.0, 0.0], "optB88-vdW": [0.0, 0.0, 0.0, 0.0], "spread": [0.0, 0.0, 0.0, 0.0]}, "log10_rate_per_site_per_second": {"r²SCAN+rVV10": [4.3, 4.2, 4.2, 4.0], "rev-vdW-DF2": [4.3, 4.2, 4.2, 4.0], "optB88-vdW": [4.3, 4.2, 4.2, 4.0], "spread": [0.0, 0.0, 0.0, 0.0]}}]}, "notes_on_the_results": {"doubts": ["θ-TaN has the structure of WC, and isn't the usual hexagonal phase, ε. Barrier films are mostly cubic or amorphous. The full, ordered layer is an idealised ending.", "The face has rearranged under the bound molecule, in that 3 of its Ta–N bonds parted. The binding includes that, and no barrier to it was searched for."]}, "run_times": ["placing of the adsorbate's starts, by geometry alone: 3 s on 4 vCPUs (AMD EPYC).", "relaxations with a learned potential, and not DFT, 2 runs (113 atoms): 2 to 29 s each on one shared H100.", "anneals by molecular dynamics, and relaxations with a learned potential, and not DFT, 2 runs (113 atoms): 44 to 64 s each on one shared H100.", "search for poses with the learned potential PET-MAD-S 1.6.0 and D3 (113 atoms): 663 s on 16 vCPUs (Intel Xeon).", "r²SCAN+rVV10 relaxation, with the learned potential PET-MAD choosing the steps, 7 runs (108 to 113 atoms): 285 to 3,171 s each on 16 vCPUs (AMD EPYC, Intel Xeon).", "r²SCAN+rVV10 single point, with a search for lower electronic states, 10 runs (108 to 113 atoms): 798 to 6,475 s each on 32 vCPUs (AMD EPYC, Intel Xeon).", "r²SCAN+rVV10 relaxation of a molecule in the DFT code, with the learned potential PET-MAD choosing the steps (5 atoms): 27 s on 8 vCPUs (AMD EPYC).", "r²SCAN+rVV10 single point of a molecule in the DFT code, with a search for lower electronic states (5 atoms): 35 s on 8 vCPUs (AMD EPYC).", "search for the step's paths with the learned potential PET-MAD and D3(BJ), 2 runs (113 atoms): 1,714 to 4,578 s each on 16 vCPUs (Intel Xeon).", "r²SCAN+rVV10 search for saddles and their ends in the DFT code, with the learned potential PET-MAD choosing the steps (113 atoms): 4,114 s on 32 vCPUs (AMD EPYC).", "r²SCAN+rVV10 search for saddles and their ends in the DFT code, with the learned potential PET-MAD choosing the steps (113 atoms): 30,302 s on 60 vCPUs (AMD EPYC).", "rev-vdW-DF2 single point of a molecule in the DFT code, with a search for lower electronic states (5 atoms): 14 s on 8 vCPUs (AMD EPYC).", "optB88-vdW single point of a molecule in the DFT code, with a search for lower electronic states (5 atoms): 13 s on 8 vCPUs (AMD EPYC).", "RPBE single point of a molecule in the DFT code, with a search for lower electronic states (5 atoms): 11 s on 8 vCPUs (AMD EPYC).", "rev-vdW-DF2 single point, with a search for lower electronic states, 4 runs (108 to 113 atoms): 366 to 711 s each on 32 vCPUs (AMD EPYC, Intel Xeon).", "optB88-vdW single point, with a search for lower electronic states, 4 runs (108 to 113 atoms): 300 to 619 s each on 32 vCPUs (AMD EPYC).", "RPBE single point, with a search for lower electronic states, 4 runs (108 to 113 atoms): 266 to 549 s each on 32 vCPUs (AMD EPYC).", "r²SCAN+rVV10 force constants by finite differences in the DFT code, 3 runs (113 atoms): 3,384 to 5,077 s each on 32 vCPUs (AMD EPYC, Intel Xeon).", "r²SCAN+rVV10 force constants by finite differences in the DFT code, 2 runs (108 atoms): 405 to 2,550 s each on 16 vCPUs (AMD EPYC, Intel Xeon).", "r²SCAN+rVV10 force constants by finite differences in the DFT code (5 atoms): 96 s on 8 vCPUs (AMD EPYC)."]}